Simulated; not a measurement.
{"formula": "BaAg2O4", "space_group": "I4_1/a", "property": "Bader charges", "method": {"name": "r²SCAN, with Bader's analysis of the density", "program": "our DFT code", "known_error": "In our tests on over 100 crystals, our DFT code's and VASP's mean charges of an element differed by 0.01 e in the median, and by about 0.3 e at most, in perchlorates, where our DFT code's match a calculation with all the electrons."}, "notes": ["A Bader charge is not an oxidation state: in a salt it's usually smaller, and in an alloy it also counts how the atoms share the space.", "Our own script averages the atoms' charges, and gives any maximum of the density on a bond between two like atoms of a non-metal or metalloid to those atoms.", "The remaining notes are on the crystal's structure and ground state.", "In our tests on oxides and fluorides of Cu or Ag that is beyond divalent, the gap in r²SCAN was typically 45 to 65% narrower than HSE06's, which may itself be too wide."], "structure": {"origin_choice": 2, "cell": {"a": 6.41, "c": 10.29}, "sites": [["Ag", "8c", 0, 0, 0], ["Ba", "4b", 0, 0.25, 0.625], ["O", "16f", 0.1413, 0.0159, 0.8267]], "relaxed_in": "r²SCAN", "starting_structure": "a calculated one from the Open Quantum Materials Database"}, "values": {"mean_charges_e": {"Ag": 1.15, "Ba": 1.63, "O": -0.98}, "mean_basin_volumes_Å3": {"Ag": 14.9, "Ba": 23.2, "O": 13.2}}, "ground_state": {"method": "r²SCAN", "program": "our DFT code", "energy_above_hull_meV_per_atom": 0, "magnetic_order": "none"}, "run_times": {"this_property": ["Our DFT code, r²SCAN single point with Bader charges (14 atoms, 200 k-points): 17 s on 4 vCPUs (AMD EPYC)."]}}